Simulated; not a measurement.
{"series": "Ru adatoms on metals' bcc (110) faces", "what_changes": "the substrate's metal", "about": "These values are gathered from the members' own records, and the series may have further members that aren't given here. A pair of members is compared in the methods that have both. The methods disagree on it if two put it in opposite orders, each by more than any stated margin, and it's otherwise too close to tell if one is within that margin. Signs are counted likewise. A percentage is null where the mean size is within the margin. Agreement between methods doesn't show that they're right.", "quantities": [{"quantity": "barrier for hopping, in the easiest direction, in eV", "methods_and_checks": ["Plane-wave PAW in the DFT code. Sites and paths were searched on a learned potential that was corrected to each member's first method, and were converged in every semilocal one, while any hybrid's values are single points. A barrier for hopping is the highest saddle on the lowest route that was found from the adatom's lowest site to a copy of it, less that site's energy. On flat faces, mostly of metals, r²SCAN+rVV10's barriers have a median error of 26% against 87 measurements, which misses our mark of 20%."], "members": [{"member": "V(110)", "note": "Its own record lists a doubt.", "PBEsol": 0.363, "r²SCAN+rVV10": 0.346, "RPBE": 0.362}, {"member": "Nb(110)", "r²SCAN+rVV10": 0.491, "PBEsol": 0.514, "RPBE": 0.476}, {"member": "Mo(110)", "r²SCAN+rVV10": 0.725, "PBEsol": 0.747, "RPBE": 0.684}, {"member": "Ta(110)", "r²SCAN+rVV10": 0.676, "PBEsol": 0.67, "RPBE": 0.649}, {"member": "W(110)", "r²SCAN+rVV10": 0.876, "PBEsol": 0.876, "RPBE": 0.814}], "agreement": {"margin": 0.02, "all methods": {"on_each_member's_sign": {"agree": 5, "disagree": 0}, "on_each_pair's_order": {"agree": 10, "disagree": 0}}, "r²SCAN+rVV10 against PBEsol": {"on_each_member's_sign": {"agree": 5, "disagree": 0}, "on_each_pair's_order": {"agree": 10, "disagree": 0}, "mean_difference": -0.0112, "mean_absolute_difference_as_percent_of_the_mean_size": 2.1, "mean_absolute_difference_in_changes_between_members_as_percent_of_their_mean_size": 6.4}, "RPBE against PBEsol": {"on_each_member's_sign": {"agree": 5, "disagree": 0}, "on_each_pair's_order": {"agree": 10, "disagree": 0}, "mean_difference": -0.037, "mean_absolute_difference_as_percent_of_the_mean_size": 5.8, "mean_absolute_difference_in_changes_between_members_as_percent_of_their_mean_size": 13.1}}}, {"quantity": "adsorption energy, in eV", "methods_and_checks": ["Plane-wave PAW in the DFT code. Sites and paths were searched on a learned potential that was corrected to each member's first method, and were converged in every semilocal one, while any hybrid's values are single points. An adsorption energy is from the clean slab and the free atom, and is negative where the atom binds. Against 26 measured adsorption energies of metal atoms, nearly all on metals, r²SCAN+rVV10's median error is 26% (0.53 eV; always guessing the measured median gives 15%), and it binds too strongly in 21. That misses our mark of 10%."], "members": [{"member": "V(110)", "note": "Its own record lists a doubt.", "PBEsol": -7.673, "r²SCAN+rVV10": -6.509, "RPBE": -6.295}, {"member": "Nb(110)", "r²SCAN+rVV10": -6.257, "PBEsol": -7.144, "RPBE": -5.822}, {"member": "Mo(110)", "r²SCAN+rVV10": -6.214, "PBEsol": -7.21, "RPBE": -5.771}, {"member": "Ta(110)", "r²SCAN+rVV10": -6.925, "PBEsol": -7.766, "RPBE": -6.422}, {"member": "W(110)", "r²SCAN+rVV10": -6.701, "PBEsol": -7.64, "RPBE": -6.224}], "agreement": {"margin": 0.02, "all methods": {"on_each_member's_sign": {"agree": 5, "disagree": 0}, "on_each_pair's_order": {"agree": 8, "disagree": 2}}, "r²SCAN+rVV10 against PBEsol": {"on_each_member's_sign": {"agree": 5, "disagree": 0}, "on_each_pair's_order": {"agree": 8, "disagree": 2}, "mean_difference": 0.965, "mean_absolute_difference_as_percent_of_the_mean_size": 12.9, "mean_absolute_difference_in_changes_between_members_as_percent_of_their_mean_size": 44.2}, "RPBE against PBEsol": {"on_each_member's_sign": {"agree": 5, "disagree": 0}, "on_each_pair's_order": {"agree": 9, "disagree": 1}, "mean_difference": 1.38, "mean_absolute_difference_as_percent_of_the_mean_size": 18.4, "mean_absolute_difference_in_changes_between_members_as_percent_of_their_mean_size": 17.9}}}]}